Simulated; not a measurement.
{"formula": "Fe2P2O7", "space_group": "P-1", "property": "Bader charges", "method": {"name": "r²SCAN+U (U = 2.5 eV on Fe), with Bader's analysis of the density", "program": "our DFT code", "known_error": "In our tests on over 100 crystals, our DFT code's and VASP's mean charges of an element differed by 0.01 e in the median, and by about 0.3 e at most, in perchlorates, where our DFT code's match a calculation with all the electrons."}, "notes": ["Sites are numbered by element in the order of the structure's list, and are given only where an element's atoms differ by 0.05 e or more.", "A Bader charge is not an oxidation state: in a salt it's usually smaller, and in an alloy it also counts how the atoms share the space.", "Our own script averages the atoms' charges, and gives any maximum of the density on a bond between two like atoms of a non-metal or metalloid to those atoms.", "The remaining notes are on the crystal's structure and ground state.", "In our tests on oxides, the gap in r²SCAN with a U missed measured ones by 0.5 eV on average, and was about as often too wide as too narrow.", "r²SCAN+U can choose the wrong magnetic order, or give one to a crystal that really has none."], "values": {"mean_charges_e": {"Fe": 1.55, "P": 3.9, "O": -1.56}, "charges_of_unlike_sites_e": {"O1": -1.65, "O2": -1.55, "O3": -1.54, "O4": -1.55}, "mean_basin_volumes_Å3": {"Fe": 10.5, "P": 2.7, "O": 13.9}}, "structure": {"cell": {"a": 4.503, "b": 5.253, "c": 5.525, "alpha": 103.7, "beta": 97.93, "gamma": 99.09}, "sites": [["Fe", "2i", 0.4826, 0.318, 0.6991], ["P", "2i", 0.0914, 0.784, 0.7868], ["O", "1a", 0, 0, 0], ["O", "2i", 0.2126, 0.3812, 0.3699], ["O", "2i", 0.2757, 0.9351, 0.6355], ["O", "2i", 0.2786, 0.6223, 0.9195]], "relaxed_in": "r²SCAN+U (U = 2.5 eV on Fe)", "starting_structure": "a measured one from the Crystallography Open Database"}, "ground_state": {"method": "r²SCAN+U", "program": "our DFT code", "energy_above_hull_meV_per_atom": 0, "magnetic_order": "antiferromagnetic"}, "run_times": {"this_property": ["Our DFT code, r²SCAN+U single point with Bader charges (22 atoms, 180 k-points, spin-polarised): 24 s on 16 vCPUs (AMD EPYC)."]}}